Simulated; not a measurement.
{"formula": "Li2SrMnBr6", "space_group": "R3", "property": "effective masses", "method": {"name": "r²SCAN+U+rVV10 without spin–orbit coupling or phonons, as the bare bands' conductivity masses, averaged over each edge's carriers at 300 K", "program": "The DFT code and BoltzTraP2 26.3.1"}, "notes": ["A carrier's mass is the harmonic mean over directions.", "The distance to the next band is the least at one k-point, among the states within 0.1 eV of the edge.", "A density-of-states mass is that of one band with both spins which would hold as many carriers.", "The moments are held in their order, which a real crystal may have lost at 300 K. Another order, even of nearly the same energy, can halve or double a heavy mass.", "These masses can depend strongly on the U, and with the same U two codes differed by a quarter in one of our tests. Real carriers in such a crystal may hop as small polarons, which are left out.", "Coordinates of k are in the reciprocal axes of the conventional cell.", "The remaining notes are on the crystal's structure and ground state.", "In our tests on five chlorides and bromides, the gap in r²SCAN with a U was up to 1.5 eV too narrow.", "r²SCAN+U+rVV10 can choose the wrong magnetic order, or give one to a crystal that really has none."], "caution": "Some of these results are doubtful; see the notes after them.", "structure": {"cell": {"a": 6.971, "c": 19.148}, "sites": [["Li", "3a", 0, 0, 0], ["Li", "3a", 0, 0, 0.494], ["Sr", "3a", 0, 0, 0.1951], ["Mn", "3a", 0, 0, 0.6873], ["Br", "9b", 0.0011, 0.3372, 0.756], ["Br", "9b", 0.0136, 0.6226, 0.2628]], "relaxed_in": "r²SCAN+U+rVV10 (U = 1.7 eV on Mn)", "starting_structure": "a calculated one from the Alexandria database"}, "values": {"electron_mass_mₑ": 13, "electron_masses_by_direction_mₑ": {"in the ab plane": 11, "along c": 21}, "electron_density_of_states_mass_mₑ": 12, "effective_density_of_conduction_states_at_300_K_per_cm3": 1.1e+21, "conduction_bottom_at": "Γ", "distance_to_the_next_conduction_band_of_its_spin_eV": 0.01, "distance_to_the_conduction_bottom_of_the_other_spin_eV": 0.0, "hole_mass_mₑ": 5.9, "hole_masses_by_direction_mₑ": {"in the ab plane": 5.5, "along c": 7.0}, "hole_density_of_states_mass_mₑ": 7.8, "effective_density_of_valence_states_at_300_K_per_cm3": 5.5e+20, "valence_top_at": "near k = (0, 0, 0.83)", "distance_to_the_next_valence_band_of_its_spin_eV": 0.0, "distance_to_the_valence_top_of_the_other_spin_eV": 0.36}, "ground_state": {"method": "r²SCAN+U+rVV10", "program": "dft", "energy_above_hull_meV_per_atom": 50, "magnetic_order": "ferromagnetic", "kind_of_order_is_decided_in_this_method": false}, "notes_on_the_results": {"notes": ["The remaining notes are on the crystal's structure and ground state.", "The magnetic order is undecided, since the lowest states are too close to rank with confidence.", "The gap depends on the order: in r²SCAN+U+rVV10 and on the same k-points, another state, with opposed spins and no net moment, has a gap that is 0.05 eV wider."], "on_the_method": {"known_error": "We have no test on magnets or on bands as narrow as its electrons' and holes', whose masses depend strongly on the functional and the U, and whose real carriers often hop as small polarons."}}, "run_times": {"this_property": ["r²SCAN+U+rVV10 single point with band energies, 7 runs (10 atoms, 162 k-points, spin-polarised): from 14 s (bands at 8 k-points) to 70 s (bands at 174 k-points) on 16 vCPUs, summing to 3.9 min.", "BoltzTraP2, band interpolation and Boltzmann transport (10 atoms, 14 bands, 473 irreducible k-points): 38 s on 4 vCPUs (AMD EPYC).", "Together these used 65 vCPU-minutes."]}}